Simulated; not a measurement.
{"formula": "ScHfAg", "space_group": "Cmcm", "property": "electric field gradients and quadrupole couplings", "method": {"name": "r²SCAN", "program": "dft", "known_error": "In our tests on 74 crystals, 83 quadrupole couplings of various elements lay typically 10% from the measured ones, and within 25% four times in five, though small ones can be far off."}, "notes": ["The gradients are for atoms at rest. Vzz is the tensor's principal value of largest size. A coupling is the size of eQVzz/h, for the isotope's tabulated quadrupole moment Q (Stone, IAEA, INDC(NDS)-0833, 2021).", "Spin–orbit coupling is left out, which can move the gradients at and beside Hf. In our tests it moved some heavy elements' by next to nothing, and Bi's in Bi₂Se₃ by over half."], "caution": "Some of these results are doubtful; see the notes after them.", "values": {"sites": {"Sc": {"Vzz_1e21_V_per_m2": -2.4, "asymmetry": 0.26, "Vzz_axis": "along b", "isotope": "45Sc", "quadrupole_coupling_size_MHz": 12.8, "highest_NQR_line_MHz": 2.72}, "Hf": {"Vzz_1e21_V_per_m2": -14.7, "asymmetry": 0.69, "isotope": "177Hf", "quadrupole_coupling_size_MHz": 1200, "highest_NQR_line_MHz": 244}, "Ag": {"Vzz_1e21_V_per_m2": -1.64, "asymmetry": 0.32}}}, "structure": {"cell": {"a": 3.223, "b": 15.673, "c": 4.91}, "sites": [["Sc", "4c", 0, 0.0973, 0.25], ["Hf", "4c", 0, 0.7761, 0.25], ["Ag", "4c", 0, 0.4383, 0.25]], "relaxed_in": "r²SCAN", "starting_structure": "a calculated one from the Alexandria database"}, "ground_state": {"method": "r²SCAN", "program": "dft", "energy_above_hull_meV_per_atom": 55, "magnetic_order": "none"}, "notes_on_the_results": {"notes": ["At Hf and Ag, a coarser mesh of k-points may change the gradient by up to a quarter, or by 0.04 × 10²¹ V/m² where it is small."]}, "run_times": {"this_property": ["r²SCAN single point with electric field gradients (6 atoms, 3,240 k-points): 40 s on 16 vCPUs (Intel Xeon).", "r²SCAN single point with electric field gradients (6 atoms, 1,440 k-points): 85 s on 4 vCPUs (Intel Xeon).", "Together these used 16 vCPU-minutes."]}}